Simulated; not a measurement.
{"step": "NH2* + O* → NH* + OH*", "face": "IrSi(011)", "about": "Part of a network of reactions for the thermal atomic layer deposition of IrSi on itself. The slab was cut from the crystal at rev-vdW-DF2's lattice (a = 5.556, b = 3.295, c = 6.265 Å), and is 7.4 Å thick, with its lowest 50% of atoms held and Si outermost. In rev-vdW-DF2 it had the lowest surface energy, by only 1 to 3%, of 38 endings of 9 low-index faces that aren't polar, each in its smallest cell, at chemical potentials midway between those of the film's equilibria with its two neighbouring solids. In rev-vdW-DF2's tests of this slab with Cl, CO and an adatom, a finer k-mesh than the energies' moved an energy of adsorption by up to 0.03 eV (1.6%), and more held layers by 0.07 eV (4.1%), where the percentages are of those energies' mean size.", "method": "Plane-wave PAW DFT in our DFT code. rev-vdW-DF2 made the structures and vibrations, from starts that learned potentials proposed, and r²SCAN+rVV10, optB88-vdW and RPBE are single points on those structures. optB88-vdW is close kin to rev-vdW-DF2, so their agreement shows little, and RPBE has no dispersion, so it binds large fragments too weakly. A star marks what is adsorbed. Each fragment is alone in its cell on a clean face, where a film that grows is crowded and rough. Energies are electronic, with no zero-point energy unless they say so. The slab is Ir48Si48, with its lowest 48 atoms held, in a cell of 1.57 nm² by 22.5 Å, with a dipole correction. Its k-mesh is 2×2 shifted for structures and 2×2 shifted for energies, which are extrapolated from a Gaussian smearing of 0.2 eV. Each energy had a search for lower electronic states. rev-vdW-DF2's also tested for a magnet, and the other methods have spin only where it found one. Wavenumbers are with the slab held still, so by the reduced mass the stretch of a bond to one of its atoms is too low, by up to about half where that atom is much the lighter. Reactants and products are each at their lowest found, and apart, from runs that aren't among those timed here. Atoms count as bonded within 1.22 times the sum of their covalent radii plus 0.1 Å, and hollows of different stacking aren't told apart.", "search": "The learned potential PET-MAD began 18 scans and 40 guesses with the bonds half made, and refined the lowest, which it also tried at 24 other places. Another learned potential climbed from 32 copies of the lowest tops. DFT tried 2 of the lowest paths, and a lower one may exist. Moves between sites and conformers are taken to be faster than the step. One calculator jumped between all these structures, which is the likely cause of any warning on its trajectory's energy.", "known_errors": ["Against 15 barriers of small molecules on Ru, Rh, Ir and NiAl, derived from measurements (three are those of functionals that match molecular beams, one of them RPBE), the mean absolute error was 0.41 eV (46% of the mean size) in rev-vdW-DF2, 0.50 (55%) in r²SCAN+rVV10, 0.35 (39%) in optB88-vdW and 0.16 (18%) in RPBE. On average rev-vdW-DF2 put the 7 from the gas 0.56 eV (77%) too low, the 5 splittings on the surface 0.29 eV (31%) too low and the 3 recombinations 0.28 eV (22%) too high. In rev-vdW-DF2, 29 differences between them of over 0.2 eV (0.87 on average) were 58% off, and 86% had the right sign. So rev-vdW-DF2 missed our pass mark (0.2 eV and 25%, with differences under 50% off and 85% right in sign). RPBE met it. Trends between faces are barely tested. No measured case had a halogen, a precursor or a large ligand, or was on Mo or a silicide.", "A random 162 steps were searched again on PET-MAD alone, about three times as hard and from another seed. In rev-vdW-DF2 its top was over 0.1 eV lower (about 14% of a typical barrier) in 24, and that much higher in 11. Only 10 of the lower ones were converged saddles that lead to the products, and those were at most 0.5 eV lower.", "As a test of the program alone, VASP made r²SCAN+rVV10 single points on the same structures for 1099 steps of smaller fragments without spin. Its barriers differed from our DFT code's by a mean 0.004 eV (0.6% of their mean size), and by at most 0.03."], "outcome": "The top is a saddle that was converged on DFT's forces, with a negative curvature along its mode. DFT relaxations from its two sides gave the structures before and after it. Those could stop at 0.05 eV/Å, so either may be a shelf and no true minimum.", "top_above_the_reactants_eV": {"rev-vdW-DF2": 0.06, "r²SCAN+rVV10": 0.06, "optB88-vdW": 0.12, "RPBE": 0.18, "range": "0.12 eV, 114% of their mean size (0.06 eV without RPBE)"}, "reaction_energy_eV": {"rev-vdW-DF2": 0.0, "r²SCAN+rVV10": -0.08, "optB88-vdW": 0.1, "RPBE": 0.07, "range": "0.18 eV, of values near zero (0.18 eV without RPBE)", "signs": "differ"}, "rates": {"about": "By transition-state theory, at kT/h over the highest in free energy of the top and the two sides, with no tunnelling, diffusion or count of equivalent paths. Where two fragments meet, a constant is per site, and is to be multiplied by both coverages. The adsorbate's atoms vibrate harmonically on a rigid slab, with imaginary modes and those under 50 cm⁻¹ raised to that, which understates the entropy of what is loosely bound.", "°C": [200, 300, 400], "forward": {"rev-vdW-DF2_zero_point_change_to_the_top_eV": -0.08, "rev-vdW-DF2_prefactor_over_the_top_at_300_°C_per_s": "7.9e+11", "log10_rate_constant_per_s": {"rev-vdW-DF2": [12.2, 12.1, 12.1], "r²SCAN+rVV10": [12.2, 12.1, 12.0], "optB88-vdW": [11.5, 11.5, 11.6], "RPBE": [10.9, 11.0, 11.1], "range": [1.3, 1.1, 1.0], "range_without_RPBE": [0.7, 0.6, 0.5]}}, "backward": {"rev-vdW-DF2_zero_point_change_to_the_top_eV": -0.09, "rev-vdW-DF2_prefactor_over_the_top_at_300_°C_per_s": "1.9e+12", "log10_rate_constant_per_s": {"rev-vdW-DF2": [12.6, 12.5, 12.5], "r²SCAN+rVV10": [11.7, 11.8, 11.8], "optB88-vdW": [13.0, 12.9, 12.8], "RPBE": [12.0, 12.1, 12.1], "range": [1.3, 1.1, 1.0], "range_without_RPBE": [1.3, 1.1, 1.0]}}}, "in_rev-vdW-DF2": {"apart": {"NH2*": "N to 1 Si", "O*": "O to 1 Ir and 1 Si", "NH*": "N to 1 Ir and 1 Si", "OH*": "O to 1 Si"}, "along_the_path": {"before": {"eV_against_the_top_on_the_structures_mesh": -0.16, "parting_N1–H3_Å": 1.05, "forming_H3–O4_Å": 1.79, "bonded": "N to 1 Ir and 1 Si; O to 1 Si"}, "top": {"eV_against_the_top_on_the_structures_mesh": 0.0, "parting_N1–H3_Å": 1.3, "forming_H3–O4_Å": 1.24, "bonded": "N to 1 Ir and 1 Si; O to 1 Si"}, "after": {"eV_against_the_top_on_the_structures_mesh": -0.16, "parting_N1–H3_Å": 1.93, "forming_H3–O4_Å": 1.0, "bonded": "N to 1 Ir and 1 Si; O to 1 Si"}}, "at_the_top": {"bonds_to_the_slab_Å": {"N1–Si(s)": [1.75], "N1–Ir(s)": [2.25], "O4–Si(s)": [1.61]}, "own_bonds_Å": {"N1–H2": 1.03, "N1–H3": 1.3, "H3–O4": 1.24}, "bader_charge_e": -1.89, "bader_charges_e": {"N1": -1.43, "H2": 0.37, "H3": 0.55, "O4": -1.39}, "work_function_eV": {"clean": 4.95, "with_it": 5.24}, "d_band_centre_of_the_bonded_atoms_when_clean_eV": -2.08, "largest_move_of_a_slab_atom_Å": 0.23, "wavenumbers_cm-1": "1128i 143 238 299 534 685 775 812 875 1260 1529 3375", "structure_Å": "N1 0.00 0.00 1.20; H2 -0.89 0.29 1.62; H3 1.11 0.46 1.70; O4 2.23 0.97 1.79; Ir(s) 0.25 0.81 -0.89; Si(s) 0.03 -1.41 0.16; Si(s) 2.54 1.18 0.23"}}, "notes_on_the_results": {"doubts": ["The minimum just before the top, with the reactants side by side, lies 0.10 eV below them apart, so the barrier from there is that much higher."]}, "run_times": ["a search for a fragment's poses with the learned potential PET-MAD (99 atoms): 374 s on 16 vCPUs (Intel Xeon).", "a search for a step's saddles with the learned potential PET-MAD (100 atoms): 1,035 s on 16 vCPUs (AMD EPYC).", "rev-vdW-DF2 search for a saddle and its ends in our DFT code, with the learned potential PET-MAD choosing the steps (100 atoms): 525 s on 16 vCPUs (AMD EPYC).", "rev-vdW-DF2 relaxation of a slab in our DFT code (96 atoms): 55 s on 16 vCPUs (AMD EPYC).", "rev-vdW-DF2 single point on a slab in our DFT code, with a search for lower electronic states, 3 runs (96 to 100 atoms): 24 to 577 s each on 16 vCPUs (AMD EPYC).", "r²SCAN+rVV10 single point on a slab in our DFT code, with a search for lower electronic states, 2 runs (96 to 100 atoms): 126 to 153 s each on 16 vCPUs (AMD EPYC).", "optB88-vdW single point on a slab in our DFT code, with a search for lower electronic states, 2 runs (96 to 100 atoms): 24 to 34 s each on 16 vCPUs (AMD EPYC).", "RPBE single point on a slab in our DFT code, with a search for lower electronic states, 2 runs (96 to 100 atoms): 22 to 34 s each on 16 vCPUs (AMD EPYC, Intel Xeon).", "searches for saddles and their ends with a learned potential, and not DFT (100 atoms): 6 s on one shared H100.", "rev-vdW-DF2 force constants of an adsorbate by finite differences in our DFT code (100 atoms): 1,342 s on 16 vCPUs (Intel Xeon)."]}